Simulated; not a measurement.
{"formula": "C17H10F5FeNO", "space_group": "P2_1", "property": "Bader charges", "method": {"name": "r²SCAN+rVV10, with Bader's analysis of the density", "program": "our DFT code", "known_error": "In our tests on over 100 crystals, our DFT code's and VASP's mean charges of an element differed by 0.01 e in the median, and by about 0.3 e at most, in perchlorates, where our DFT code's match a calculation with all the electrons."}, "notes": ["Sites are numbered by element in the order of the structure's list, and are given only where an element's atoms differ by 0.05 e or more.", "A Bader charge is not an oxidation state: in a salt it's usually smaller, and in an alloy it also counts how the atoms share the space.", "Our own script averages the atoms' charges, and gives any maximum of the density on a bond between two like atoms of a non-metal or metalloid to those atoms."], "caution": "The crystal's structure or ground state is in some doubt; see the notes after the results.", "values": {"mean_charges_e": {"N": -1.3, "H": 0.14, "Fe": 0.83, "C": 0.21, "O": -1.21, "F": -0.67}, "charges_of_unlike_sites_e": {"H1": 0.08, "H2": 0.09, "H3": 0.1, "H4": 0.63, "H5": 0.08, "H6": 0.08, "H7": 0.09, "H8": 0.07, "H9": 0.07, "H10": 0.12, "C1": 0.52, "C2": -0.14, "C3": -0.13, "C4": -0.14, "C5": 0.6, "C6": -0.15, "C7": -0.12, "C8": 0.64, "C9": 0.57, "C10": -0.15, "C11": 0.68, "C12": -0.14, "C13": -0.15, "C14": 0.64, "C15": -0.15, "C16": 0.59, "C17": 0.65}, "mean_basin_volumes_Å3": {"N": 14.5, "H": 5.9, "Fe": 10.3, "C": 9.4, "O": 17.1, "F": 15.0}}, "structure": {"cell": {"a": 5.988, "b": 9.833, "c": 11.564, "beta": 93.67}, "sites": [["N", "2a", 0.1455, 0.0011, 0.253], ["H", "2a", 0.0549, 0.0549, 0.6515], ["H", "2a", -0.0479, 0.3757, 0.1725], ["H", "2a", 0.1124, 0.586, 0.9086], ["H", "2a", 0.1301, 0.4079, 0.7649], ["H", "2a", 0.2625, 0.1209, 0.9773], ["H", "2a", 0.3468, 0.6786, 0.3703], ["H", "2a", 0.3938, 0.0736, 0.7893], ["H", "2a", 0.4261, 0.7602, -0.0029], ["H", "2a", 0.3573, 0.3873, 0.0864], ["H", "2a", 0.4454, 0.9424, 0.1807], ["Fe", "2a", 0.1565, 0.6287, 0.1472], ["C", "2a", 0.0693, 0.2861, 0.8832], ["C", "2a", 0.1096, 0.1789, 0.9643], ["C", "2a", 0.0905, 0.6596, 0.976], ["C", "2a", 0.0865, 0.534, 0.298], ["C", "2a", 0.1023, 0.1485, 0.4127], ["C", "2a", 0.09, 0.4388, 0.2051], ["C", "2a", 0.158, 0.8317, 0.1102], ["C", "2a", 0.1671, 0.2531, 0.4876], ["C", "2a", 0.2342, 0.1031, 0.3243], ["C", "2a", 0.2566, 0.7513, 0.0226], ["C", "2a", 0.2655, 0.931, 0.1848], ["C", "2a", 0.3, 0.5982, 0.31], ["C", "2a", 0.3062, 0.4443, 0.1599], ["C", "2a", 0.3719, 0.3164, 0.4775], ["C", "2a", 0.4366, 0.5433, 0.2246], ["C", "2a", 0.437, 0.1728, 0.3151], ["C", "2a", 0.4945, 0.7764, 0.6099], ["O", "2a", 0.2165, 0.34, 0.8125], ["F", "2a", 0.0947, 0.5891, 0.5741], ["F", "2a", 0.0329, 0.2939, 0.5683], ["F", "2a", 0.3008, 0.8398, 0.6224], ["F", "2a", 0.429, 0.6439, 0.7701], ["F", "2a", 0.44, 0.415, 0.5502]], "relaxed_in": "r²SCAN+rVV10", "starting_structure": "a measured one from the Crystallography Open Database"}, "ground_state": {"method": "r²SCAN+rVV10", "program": "our DFT code", "energy_above_hull_meV_per_atom": 418, "magnetic_order": "none"}, "notes_on_the_results": {"notes": ["The remaining notes are on the crystal's structure and ground state.", "The crystal's relaxation moved far from the starting structure.", "Its volume ends 8% smaller than in the measured structure from which it began. The calculation leaves out thermal and zero-point expansion.", "In our tests on crystals of molecules, so narrow a gap in r²SCAN+rVV10 was typically 40 to 50% narrower than HSE06's."]}, "run_times": {"this_property": ["Our DFT code, r²SCAN+rVV10 single point with Bader charges (70 atoms, 60 k-points): 1.7 min on 16 vCPUs (Intel Xeon)."]}}